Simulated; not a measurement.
{"formula": "TiAg", "space_group": "P4/nmm", "property": "surface energy and work function", "of": {"face": "(0 0 1)", "termination": "Ag, with Ti at 2.10 Å beneath it as cut"}, "method": {"name": "r²SCAN on a slab", "program": "dft", "known_error": "In our r²SCAN tests, work functions were 0.2 eV too low on average and up to 0.7 (37 faces of 16 crystals), and five elements' mean surface energies within 21% of measurement; compounds' are untested."}, "notes": ["The surface stress is rough: in our test on one face of a metal, it went from 0.8 to 1.9 N/m with the mesh and the thickness.", "The cut breaks 47.6 Ag–Ag (2.92 Å) bonds per nm², for the two new faces together.", "The slab is bare and stoichiometric. A learned potential (PET-OMat) chose its cut and starting positions, from which r²SCAN relaxed it. A reconstruction may have been missed, and no other thickness was tried."], "structure": {"origin_choice": 2, "cell": {"a": 2.898, "c": 8.16}, "sites": [["Ti", "2c", 0.25, 0.25, 0.1158], ["Ag", "2c", 0.25, 0.25, 0.6274]], "relaxed_in": "r²SCAN", "starting_structure": "a calculated one from the Materials Project", "slab": {"atoms": 8, "thickness_A": 16.3, "surface_cell": {"a": 2.9, "b": 2.9, "gamma": 90.0}}}, "values": {"surface_energy_J_per_m2": 0.96, "work_function_eV": 3.62, "tensile_surface_stress_averaged_over_directions_N_per_m": 0.8, "outer_atoms_move_out_from_slab_middle_A": {"Ag": -0.05}}, "ground_state": {"method": "r²SCAN", "program": "dft", "energy_above_hull_meV_per_atom": 0, "magnetic_order": "none"}, "run_times": {"this_property": ["The learned potential PET-OMat, first guess at the structure, which DFT may not use (4 atoms): 9 s on 4 vCPUs (AMD EPYC).", "The learned potential PET-OMat, screening and relaxations of candidate slabs, 3 runs (at most 112 atoms): from 24 s (1 face) to 70 s (14 faces) on 16 vCPUs (AMD EPYC), summing to 2.0 min.", "r²SCAN relaxation in a fixed cell (8 atoms, 169 k-points, cell with vacuum, 4 steps): 36 s on 4 vCPUs (AMD EPYC).", "r²SCAN relaxation in a fixed cell, 4 runs (cell with vacuum): from 86 s (24 atoms, 65 k-points, 4 steps) to 11 min (40 atoms, 39 k-points, 6 steps) on 16 vCPUs (AMD EPYC), summing to 16 min.", "r²SCAN single point, 5 runs: from 12 s (4 atoms, 2,888 k-points) to 50 s (8 atoms, 1,748 k-points) on 4 vCPUs (AMD EPYC), summing to 2.2 min.", "r²SCAN single point, 4 runs (cell with vacuum): from 34 s (24 atoms, 133 k-points) to 5.0 min (40 atoms, 76 k-points) on 16 vCPUs, summing to 7.6 min.", "Together these used 7.1 vCPU-hours.", "These runs were for 5 cuts of its faces together."]}}